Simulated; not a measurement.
{"formula": "ZrAl3", "space_group": "I4/mmm", "property": "relaxed structure and ground state", "method": {"name": "B3LYP", "program": "dft", "in_general": "The crystal is relaxed with density functional theory in a plane-wave PAW code, using B3LYP, a hybrid functional that was fitted to molecules, with a fifth of exact exchange, with spin. DFT starts from a learned potential's guess (PET-MAD or PET-OMat) where that lies near the starting structure, and from the starting structure too where the guess goes far. A few collinear magnetic orders are tried wherever a moment survives, and the relaxation keeps the starting symmetry unless such an order lowers it. All this is at 0 K, for perfectly ordered crystals, without zero-point energy, spin–orbit coupling, a Hubbard U or long-range dispersion forces. Here r²SCAN relaxes each crystal first and searches its magnetic orders. B3LYP then relaxes it again on a coarser k-mesh, and its energy is corrected to the usual mesh by the change that r²SCAN shows between the two. In HSE06, where we tested it, that leaves an error of about 2 meV per atom in an insulator, and up to 20 in a metal. Where both functionals give a crystal no moments and a gap of over 0.15 eV, and r²SCAN shows that the coarser mesh displaces its structure, that is corrected in the same way."}, "notes": ["B3LYP began from r²SCAN's result, and ran on a coarser k-mesh. Its energy is corrected to the usual mesh by the change that r²SCAN shows between the two, which in a metal leaves it uncertain by 5 to 20 meV per atom."], "structure": {"cell": {"a": 4.028, "c": 17.422}, "sites": [["Zr", "4e", 0, 0, 0.1182], ["Al", "4c", 0, 0.5, 0], ["Al", "4d", 0, 0.5, 0.25], ["Al", "4e", 0, 0, 0.3751]], "relaxed_in": "B3LYP", "starting_structure": "a measured one from the Crystallography Open Database", "before_relaxation": {"space_group": "I4/mmm", "cell": {"a": 3.999, "c": 17.283}, "sites": [["Zr", "4e", 0, 0, 0.1189], ["Al", "4c", 0, 0.5, 0], ["Al", "4d", 0, 0.5, 0.25], ["Al", "4e", 0, 0, 0.375]]}}, "values": {"volume_Å3_per_atom": 17.67, "density_g_per_cm3": 4.05, "formation_energy_eV_per_atom": -0.562, "band_gap_eV": 0.0, "magnetic_order": "none"}, "measured": ["Measured at an unlisted temperature: a = 3.999 Å and c = 17.283 Å (Ma et al., Acta Crystallographica B, 1992; COD 2100751). The relaxed volume is 2.3% larger. In the measured cell, the relaxed fractional coordinates put every atom within 0.02 Å of its measured place."], "notes_on_the_results": {"notes": ["Relaxed ZrAl₃: space group I4/mmm, 8 atoms in the primitive cell, 17.67 Å³ per atom, 4.05 g/cm³", "Neighbours: Zr has 12 Al (4 at 2.85, 4 at 2.88 and 4 at 3.05 Å) [cuboctahedron]. Al1 has 8 Al (4 at 2.85 and 4 at 2.96 Å) and 4 Zr at 2.88 Å [cuboctahedron]. Al2 has 8 Al (4 at 2.85 and 4 at 2.97 Å) and 4 Zr at 3.05 Å [cuboctahedron]. Al3 has 4 Zr at 2.85 Å and 8 Al (4 at 2.96 and 4 at 2.97 Å) [cuboctahedron].", "Formation energy: −0.562 eV per atom, from hcp Zr (space group P6_3/mmc) and fcc Al (space group Fm-3m).", "Magnetism: no moments.", "r²SCAN had relaxed the crystal to 17.23 Å³ per atom.", "Band gap (B3LYP): none, so it is a metal."]}, "run_times": {"this_calculation": ["r²SCAN single point, 6 runs (8 atoms): from 3 s (64 k-points, spin-polarised) to 9 s (576 k-points) on 4 vCPUs, summing to 32 s.", "r²SCAN relaxation (8 atoms, 243 k-points, 5 steps): 6 s on 4 vCPUs (Intel Xeon 6975P-C).", "B3LYP relaxation (8 atoms, 72 k-points, 6 steps): 58 s on 16 vCPUs (AMD EPYC).", "Together these used 18 vCPU-minutes."]}}